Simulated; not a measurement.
{"formula": "AgV2F12", "space_group": "P-1", "property": "band gap and magnetic moments under pressure", "method": {"name": "r²SCAN+rVV10, from cells of slightly less and more volume with the shape and atoms relaxed, at 0 K", "program": "dft", "known_error": "In our tests of r²SCAN on nine mostly stiff crystals without moments, the gap's dE/d ln V was on average 1.0 eV from the measured one and its dE/dP 7 meV per GPa, though a soft crystal's error per GPa can be many times that, and those tests say nothing of a magnet's slopes."}, "notes": ["Its molecules, chains or layers are only weakly bound to one another, so the modulus, and any slope per GPa, is rough.", "The remaining notes are on the crystal's structure and ground state.", "Without a U, the gap in r²SCAN+rVV10 of a compound with moments on an open d shell can be several times too narrow.", "r²SCAN+rVV10 can choose the wrong magnetic order, or give one to a crystal that really has none."], "caution": "Some of these results are doubtful; see the notes after them.", "structure": {"cell": {"a": 4.873, "b": 5.241, "c": 8.583, "alpha": 75.7, "beta": 87.54, "gamma": 64.85}, "sites": [["Ag", "1a", 0, 0, 0], ["V", "2i", 0.2379, 0.5244, 0.7252], ["F", "2i", 0.1464, 0.2603, 0.2699], ["F", "2i", 0.1914, 0.2914, 0.6307], ["F", "2i", 0.213, 0.2792, 0.9258], ["F", "2i", 0.2841, 0.7528, 0.5564], ["F", "2i", 0.2956, 0.7362, 0.8612], ["F", "2i", 0.3637, 0.6854, 0.2349]], "relaxed_in": "r²SCAN+rVV10", "starting_structure": "a guess, made by putting other elements into another crystal's structure, and relaxing or resizing it with learned potentials"}, "values": {"gap_slope_with_pressure_meV_per_GPa": -22.4, "gap_slope_with_log_volume_eV": 0.48, "least_direct_gap_slope_with_log_volume_eV": 1.71, "log_moment_slope_with_log_volume": 0.03, "hydrostatic_bulk_modulus_GPa": 21.6}, "ground_state": {"method": "r²SCAN+rVV10", "program": "dft", "energy_above_hull_meV_per_atom": 0, "band_gap_eV": 1.28, "magnetic_order": "ferromagnetic", "kind_of_order_is_decided_in_this_method": false}, "notes_on_the_results": {"notes": ["With 2% less and more volume (steps of 0.02 in ln V), and the shape and atoms relaxed, in the same magnetic order, the pressure changes by +0.47 and −0.39 GPa, which is a bulk modulus of 21.6 GPa. Each 1% of volume changes a by 0.45%, b by 0.25% and c by 0.26%, and the angles too.", "The r²SCAN+rVV10 gap changes by −10 meV when squeezed and by +10 meV when stretched, so dE/d ln V is 0.48 eV and dE/dP is −22.4 meV per GPa.", "The least direct gap changes by −34 meV when squeezed and by +34 meV when stretched, so its dE/d ln V is 1.71 eV and its dE/dP is −79.0 meV per GPa.", "The integral of the spin density's size, which is 0.07 μB per atom, changes by −0.07% when squeezed and by +0.06% when stretched, so d ln m/d ln V is 0.03. The net moment doesn't change.", "A slope of under 1 eV in the volume is within the method's error, so even its sign is unsure.", "The remaining notes are on the crystal's structure and ground state.", "The magnetic order is undecided, since the lowest states are too close to rank with confidence."]}, "run_times": {"this_property": ["r²SCAN+rVV10 relaxation in a fixed cell, 11 runs (15 atoms, 216 k-points, spin-polarised): from 28 s (1 step) to 2.8 min (5 steps) on 16 vCPUs, summing to 12 min.", "r²SCAN+rVV10 single point with band energies, 3 runs (15 atoms, 216 k-points, bands at 92 k-points, spin-polarised): 28 to 32 s each on 16 vCPUs (AMD EPYC), summing to 91 s.", "Together these used 3.5 vCPU-hours."]}}